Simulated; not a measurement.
{"title": "A matched pair for the selective deposition of HfO₂: HfCp(NMe₂)₃, with no inhibitor, on Cu(100) and on SiO₂", "precursor": "HfCp(NMe₂)₃ [(cyclopentadienyl)tris(dimethylamido)hafnium]", "series": ["Selective deposition: HfCp(NMe₂)₃ [(cyclopentadienyl)tris(dimethylamido)hafnium], with no inhibitor, on two surfaces. The first is each member in turn, and the second is amorphous SiO₂ with 4.1 OH per nm²", "Selective deposition: each precursor, with no inhibitor, on two surfaces. The first is bare Cu(100), and the second is amorphous SiO₂ with 4.1 OH per nm²"], "method": "Plane-wave PAW DFT, on periodic slabs. Learned potentials quenched any glass and proposed the poses and paths, and r²SCAN+rVV10 refined the lowest, so it gives the structures, bond lengths and charges. The other functionals' energies are single points on those structures, with hybrids only where the slab has a gap. A lower pose or path may exist, and only a few sorts of first reaction were searched.", "known_errors": "Such calculations failed our test of whether they predict a measured selectivity. A kinetic rule, which we fixed beforehand, turned their energies into a call of growth on one surface, on the other, or with no selectivity. It was right for 22 of 50 published cases (44%), where always saying “no selectivity” is right for 25. Of the 25 selective cases it got 6 and had 3 backwards, and it called 9 of the other 25 selective. Where all the functionals agreed it was right for 19 of 38. On 24 further cases it got 11, as does that same guess. This tests the slabs, the energies and that rule together, and says nothing of any one energy's accuracy. The simpler comparisons of rates that are given here weren't tested themselves, and neither they nor the methods' agreement should be read as a forecast of whether or where a film grows. Each surface is one small, ideal patch, which is taken to stay as it is. A rate is that of the most reactive site that was found, however scarce, so a face with few such sites can seem as reactive as one with many. Steps, grain boundaries, dirt, later reactions, the precursor's decomposition in the gas and the growth of nuclei are left out, so a ratio of first steps' rates isn't a film's selectivity. This method's transition states missed our check against measurements: r²SCAN+rVV10 put 18 of 19, mostly of small molecules on silicon and metals, lower against the gas than experiments do, and was off by 0.38 eV on average (76% of their mean size, or 3.7 decades in a rate at 250 °C), and rev-vdW-DF2 by 0.30 eV (59%). A second check judged r²SCAN+rVV10's mean errors by pass marks that we fixed beforehand. Its measurements are mostly of small molecules, and its desorptions mostly of weakly bound ones, near 200 K. The 55 free-energy barriers to desorption from metals were 22% off, mostly too high, which passes, but is no better than guessing one value for all (rev-vdW-DF2 was 30% off, mostly too low, and misses). Without Au and Ag r²SCAN+rVV10's error is 32%, which would miss. The 31 on bare oxides and graphite were 18% off, which passes (rev-vdW-DF2 was 29% off, and misses). The 20 prefactors of desorption were 1.5 decades off, mostly too high, which only just passes, but is no better than guessing one value for all. The 16 free-energy barriers to a first reaction on metals were 26% off, mostly too low, which misses (rev-vdW-DF2 was 26% off, mostly too low, and misses). The 14 free-energy barriers to a layer's decomposition on metals were 51% off, mostly too high, which misses, and is no better than guessing one value for all (rev-vdW-DF2 was 50% off, and misses). The worst was four times too high, in a perfect layer that left its fragments no free site, and 3 more layers gave no value. The 10 chances that a precursor reacts at a collision were 4.2 decades off, too high in 8, which misses, and is no better than guessing one value for all (rev-vdW-DF2 was 4.0 decades off, too high in 8, and misses). About half of those references are our estimates from the dose that saturates a face, whereas the calculation is for its best site. The 12 chances that H₂ or CH₄ reacts at a collision with a metal were 1.6 decades off, too high in 12, which passes (rev-vdW-DF2 was 1.0 decades off, too high in 10, and passes). The 43 full layers' densities were 27% off, which misses. On metals the outcome was right for 42 of 43 molecules that react on heating, and 18 of 27 that leave whole, which misses. Another 5 of its slowest cases hadn't ended. No rate was checked for a precursor of Mo, Ru or Hf, on a native oxide, or for any precursor on a layer. The SiO₂ slab isn't in its lowest form. The values here count from the slab as it was prepared, unless they say otherwise.", "definitions": "Energies are electronic ones, in eV, with no zero-point term. A binding energy, a top and a reaction energy count from the surface and the molecule apart, and are negative where they lie lower. A reaction's top is its highest saddle, or what stands in for one, and its products may lie higher still. Its barrier is that top above the whole molecule's bound state, as it's given. No barrier was searched between that state and the gas or a path's start, so the desorption barrier is taken as the binding's size. A reaction's values are those of the site where its path was followed, and its product may lie lower at another. A table of the fastest reaction's rates takes each method's own fastest at each temperature. A star marks what is bound to the surface, and ·H a molecule or ligand that has taken up a hydrogen.", "rates": {"about": "Rates are by transition-state theory, from each named method's energies on r²SCAN+rVV10's structures, with a value for each temperature. The spread is the range of the methods' logarithms. rev-vdW-DF2 and optB88-vdW are close kin, so their agreement shows little. Gases are ideal, with their translation, rigid rotation, symmetry number and spin. Calculated vibrations are r²SCAN+rVV10's harmonic ones, of the whole molecule and of the surface's light atoms that it engages. A small imaginary one counts as real, and any under 50 cm⁻¹ is raised to that. Estimated vibrations come from a rule of ours, which turns a gas's rigid motions into soft vibrations and is fitted to calculated ones, so their prefactors are only typical ones. On 919 calculated states, most of them outside that fit, it misses the free energy's thermal part by 12% on average (about 13-fold in a rate at 280 °C), and by far more with bulky ligands, so it's shifted to match a like calculated state where there is one. Every site is taken to cover 0.2 nm², to match the calculated one, to ignore its neighbours and to trap each molecule that strikes it while it's empty. Desorption follows from that by detailed balance. “At once” marks a constant over kT/h, about 10¹³ s⁻¹, where this theory fails and no spread is given. A reaction's rate is how fast an unreacted site is converted for good, if that were its only reaction. A product can fall back until its by-product leaves, or until a further step uses it up, which is assumed to take a second. Only the time that a site spends unreacted is counted, so a rate can exceed that step's. An H atom that splits off an arriving molecule on a metal is assumed not to return. The rate includes the wait for a molecule, so it can't exceed the collisions, and methods that all reach that limit may still differ on the barrier. Tunnelling, other conformers and a weakly bound molecule's free gliding are left out, so the spread isn't the whole error. These are single steps on an ideal face, and not rates of growth.", "celsius": [150, 250, 350], "pressures_Pa": {"precursor": 10}}, "surfaces": {"Cu(100)": {"is": "bare Cu(100)", "work_function_eV": {"r²SCAN+rVV10": 4.66}}, "SiO₂": {"is": "amorphous SiO₂ with 4.1 OH per nm²", "note": "This is one patch of 1.5 nm² of one glass, whose sites differ from each other and from other patches'. It has strained small rings, and hollows about 5 Å deep.", "slab's_band_edges_from_the_vacuum_eV": {"r²SCAN+rVV10": {"highest_filled": -8.15, "lowest_empty": -1.93}, "HSE06-D3(BJ)": {"highest_filled": -9.09, "lowest_empty": -1.75}}}}, "precursor_on_the_clean_surfaces": {"SiO₂": {"cell": "1.45 nm², 101 atoms before the gas, 1×1 k-points and 540 eV", "doubts": ["Some of these results are doubtful; see the notes after them."], "whole_molecule": {"held_by": "1 hydrogen bond between its N and the face's H", "shortest_distances_Å": {"its N to the face's H": 1.6}, "its_most_stretched_bond": "Hf–N, by 5%", "bader_charge_of_the_bound_molecule_e": 0.15, "binding_energy_eV": {"r²SCAN+rVV10": -1.3, "rev-vdW-DF2": -1.15, "optB88-vdW": -1.51, "HSE06-D3(BJ)": -1.37, "ωB97M-V": -1.32, "spread": "0.36 eV (28%)"}, "vibrations": "calculated", "desorption": {"log10_prefactor_per_second_at_250_C": 20.6, "log10_rate_constant_per_second": {"r²SCAN+rVV10": [6.2, 9.0, 10.9], "rev-vdW-DF2": [8.0, 10.4, 12.0], "optB88-vdW": [3.7, 6.9, 9.1], "HSE06-D3(BJ)": [5.4, 8.3, 10.3], "ωB97M-V": [6.0, 8.8, 10.7], "spread": [4.3, 3.5, 2.9]}}}, "fastest_reaction_by_r²SCAN+rVV10_at_250_C": {"equation": "O–H* + HfCp(NMe₂)₃ → O–Hf(C₅H₅)(NMe₂)₂* + HNMe₂", "sort": "exchange of its NMe₂ with the face's O–H", "lengths_at_its_top_Å": {"O–H, parting": 1.85, "H–N, forming": 1.02, "Hf–O, forming": 2.92}, "reaction_energy_with_the_by_product_in_the_gas_eV": {"r²SCAN+rVV10": -1.74, "rev-vdW-DF2": -1.66, "optB88-vdW": -1.95, "HSE06-D3(BJ)": -1.9, "ωB97M-V": -1.85, "spread": "0.29 eV (17%)"}, "desorption_barrier_of_the_by_product_eV": {"r²SCAN+rVV10": 0.58, "rev-vdW-DF2": 0.46, "optB88-vdW": 0.57, "HSE06-D3(BJ)": 0.44, "ωB97M-V": 0.62, "spread": "0.18 eV (31%)"}, "vibrations": "calculated"}, "other_reactions": [{"equation": "O–H* + HfCp(NMe₂)₃ → O–Hf(NMe₂)₃* + CpH", "doubts": ["Some of these results are doubtful; see the notes after them."], "r²SCAN+rVV10": {"reaction_energy_with_the_by_product_in_the_gas_eV": -0.67}, "notes_on_the_results": {"doubts": ["Another proposed path, which might be lower, came to nothing in DFT."]}}], "notes_on_the_results": {"doubts": ["One of its paths starts from a minimum at about -1.8 eV in r²SCAN+rVV10, which lies below the bound molecule but wasn't counted as whole. A molecule that settles there is held more firmly, and may face higher barriers, than is given."]}}}, "comparison": {"about": "These are calculated steps on ideal slabs, and no forecast of whether or where a film grows, even where the methods agree. A rule that we built on such steps called 22 of 50 published cases of selective deposition rightly (44%), where always saying “no selectivity” gets 25. What follows comes from the same states as the rates above. The precursor's uptake is how often an empty site gains it for at least a second. Where the bound molecule stays that long, every collision is assumed to count, less any that a calculated saddle before that state turns back. Otherwise it's the collisions times the chance of its likeliest reaction that leaves its central atom there. It has a range where a product can fall back or carry that atom off, or where the whole molecule, if it ignored its neighbours, would fill most sites but leaves within a second, as the further step that uses that state up takes a second or no time. Where r²SCAN+rVV10 has a by-product leave within that second, its calculated exit is the further step, and gives no range.", "log10_of_the_precursor's_uptake_on_Cu(100)_over_that_on_SiO₂": {"r²SCAN+rVV10": [0.0, -0.1, "-2.2 to -0.6"], "rev-vdW-DF2": [-4.6, -5.8, "-8.0 to -5.8"], "optB88-vdW": ["-2.1 to 0.0", -4.3, "-6.9 to -4.1"], "spread": [4.6, 5.7, 5.8]}, "at_250_C": "By r²SCAN+rVV10, on Cu(100) the precursor is taken up by reacting (HfCp(NMe₂)₃ → Hf(NMe₂)₃* + C₅H₅*), at about 10^4 s⁻¹. On Cu(100) that uptake is an empty site's, but most sites hold the whole molecule, and so react at about 10^2 s⁻¹. On Cu(100) part of that reaction's way has no calculated top, so the rate may be too high. On SiO₂ the precursor is taken up by reacting (O–H* + HfCp(NMe₂)₃ → O–Hf(C₅H₅)(NMe₂)₂* + HNMe₂), at about 10^4 s⁻¹. Its calculated uptake is within tenfold on the two by r²SCAN+rVV10, but at least tenfold faster on SiO₂ by rev-vdW-DF2 and optB88-vdW. It's over 1 s⁻¹ on both by r²SCAN+rVV10."}, "run_times": {"about": "Measured hours of all the calculations that this pair draws on, most of which other records share. A card is a GPU.", "programs": ["dft", "dft", "PET-MAD-S 1.6.0", "dft-python", "simple-dftd3 1.7"], "r²SCAN+rVV10": {"core_hours": 1857.64, "card_hours": 0.39}, "rev-vdW-DF2": {"core_hours": 51.29}, "optB88-vdW": {"core_hours": 41.35}, "HSE06-D3(BJ)": {"core_hours": 2.48, "card_hours": 0.08}, "ωB97M-V": {"core_hours": 16.42, "card_hours": 0.17}, "searches, and other runs": {"core_hours": 269.11, "card_hours": 0.08}}}